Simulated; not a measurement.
{"formula": "Ca3Fe2Si3O12", "space_group": "Ia-3d", "property": "the elastic constants, and the bulk, shear and Young's moduli", "method": {"name": "small strains, starting from the crystal as relaxed in r²SCAN+D4", "program": "our DFT code", "run_in": "r²SCAN+D4", "as_run": ["Our DFT code strained the relaxed crystal, in r²SCAN+D4."], "in_general": "The cell is strained slightly along each independent direction, its atoms are relaxed, and the elastic constants are read from the stresses, in the ground state's own method and magnetic order. The moduli are Hill's means for a dense polycrystal at 0 K. They say how a perfect crystal gives at first, and nothing of when it yields or breaks. Our DFT code, VASP or ABINIT gives the forces and stresses, and our own scripts fit the constants to them. Outside our DFT code they also relax the atoms, and they correct VASP's stress for its cutoff."}, "notes": ["Our DFT code strained the relaxed crystal, in r²SCAN+D4."], "structure": {"cell": {"a": 12.035}, "sites": [["Ca", "24c", 0.125, 0, 0.25], ["Fe", "16a", 0, 0, 0], ["Si", "24d", 0.375, 0, 0.25], ["O", "96h", 0.0394, 0.0493, 0.6556]], "relaxed_in": "r²SCAN+D4", "starting_structure": "a measured one from the Crystallography Open Database"}, "values": {"bulk_modulus_in_GPa": 157, "shear_modulus_in_GPa": 88, "Young's_modulus_in_GPa": 223}, "notes_on_the_results": {"notes": ["Elastic constants in GPa (atoms relaxed under strains of about 1%): C₁₁ = 287, C₁₂ = 92.2, C₄₄ = 82.7.", "A polycrystal, by Hill's mean: bulk modulus 157 GPa, shear modulus 88.3 GPa, Young's modulus 223 GPa, Poisson's ratio 0.26.", "A scan of these strained cells with the program dftd4 found no sharp step in D4."]}, "run_times": {"this_calculation": ["Our DFT code, r²SCAN+D4 relaxation in a fixed cell for the elastic constants, 3 runs (160 atoms, 3×3×3 k-mesh, spin-polarised, 5 steps): 3.4 to 40 min each on 16 vCPUs, summing to 53 min.", "dftd4, D4 dispersion coefficients under strain (160 atoms): 6 s on 4 vCPUs (AMD EPYC).", "Together these used 14 vCPU-hours."]}}